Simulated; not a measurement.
{"formula": "SrYCuS3", "space_group": "Pnma", "property": "relaxed structure and formation energy", "method": {"name": "r²SCAN", "program": "dft", "known_error": "On compounds other than oxides and halides in our tests, it missed measured formation enthalpies by 0.06 eV per atom and volumes by 1.6% on average. Its competing phases and elements may have used any of our builds. Put on one zero, their energies agreed within 0.13 meV per atom in nine of ten, but about one magnetic run in fifty ended in another state."}, "notes": ["A learned potential took the relaxation's first steps, and DFT finished it. No distortion of lower symmetry was looked for, except any that an order of spins or orbitals brings, so the crystal may be unstable against one.", "The hull is built from a list of measured and predicted phases of these elements, in the same method. Most of those were relaxed by a learned potential and then loosely by DFT, which in a few left the potential's cell as it was.", "In our tests the cohesive energies of 22 transition metals missed by 0.4 eV per atom on average, and a compound carries its elements' errors in proportion.", "A label such as S1 counts that element's sites, in the structure's order.", "r²SCAN puts Cu's and Ag's filled d levels too high, so such a compound's gap is typically 0.6 to 1.1 eV too narrow, and can close."], "structure": {"cell": {"a": 10.267, "b": 3.932, "c": 12.987}, "sites": [["Sr", "4c", 0.2247, 0.25, 0.0018], ["Y", "4c", 0.4832, 0.25, 0.7584], ["Cu", "4c", 0.2659, 0.25, 0.2767], ["S", "4c", 0.0921, 0.25, 0.3903], ["S", "4c", 0.237, 0.25, 0.6741], ["S", "4c", 0.4495, 0.25, 0.3812]], "relaxed_in": "r²SCAN", "before_relaxation": {"source": "a guess, made by putting other elements into another crystal's structure, and relaxing or resizing it with learned potentials", "space_group": "Pnma", "cell": {"a": 10.299, "b": 3.939, "c": 12.918}, "sites": [["Sr", "4c", 0.2228, 0.25, 0.0013], ["Y", "4c", 0.4849, 0.25, 0.7598], ["Cu", "4c", 0.2646, 0.25, 0.2768], ["S", "4c", 0.0916, 0.25, 0.3916], ["S", "4c", 0.2391, 0.25, 0.6745], ["S", "4c", 0.4488, 0.25, 0.381]]}}, "values": {"formation_energy_eV_per_atom": -1.955, "energy_above_hull_meV_per_atom": 0, "cohesive_energy_eV_per_atom": 5.07, "band_gap_eV": 1.53, "gap_is_direct": true, "least_direct_gap_eV": 1.53, "density_g_per_cm3": 4.26, "volume_Å3_per_atom": 21.84, "magnetic_order": "none", "dimensions_of_bonding": 3, "is_polar": false, "nearest_neighbours_Å": {"Cu–S": 2.32, "Y–S": 2.72, "Sr–S": 3.0}, "neighbours": {"Sr": "7 S at 3.00 to 3.21 Å", "Y": "6 S (2 at 2.72, 2 at 2.75 and 2 at 2.76 Å) and 4 Cu (2 at 3.23 and 2 at 3.27 Å) [YS₆ octahedron]", "Cu": "4 S (2 at 2.32 and 2 at 2.38 Å) and 4 Y (2 at 3.23 and 2 at 3.27 Å) [CuS₄ tetrahedron, angles 105 to 112°]", "S1": "1 Cu at 2.32 Å, 2 Y at 2.72 Å and 2 Sr at 3.08 Å", "S2": "2 Cu at 2.38 Å (112° apart), 2 Y at 2.75 Å and 2 Sr at 3.00 Å", "S3": "1 Cu at 2.32 Å, 2 Y at 2.76 Å and 3 Sr (2 at 3.09 and 1 at 3.21 Å)"}, "shortest_distances_of_other_pairs_Å": {"Sr–Cu": 3.52, "Sr–Sr": 3.93, "Y–Y": 3.93, "Cu–Cu": 3.93}, "lowest_mixture_of_other_formulas": [{"formula": "SrY2S4", "space_group": "Pnma", "share_of_atoms": 0.583, "formation_energy_eV_per_atom": -2.462, "structure_is_from": "the Materials Project"}, {"formula": "Cu3S2", "space_group": "P-42_1m", "share_of_atoms": 0.208, "formation_energy_eV_per_atom": -0.267, "structure_is_by_analogy": true}, {"formula": "SrS", "space_group": "Fm-3m", "share_of_atoms": 0.167, "formation_energy_eV_per_atom": -2.464, "structure_is_from": "the Materials Project"}, {"formula": "Cu", "share_of_atoms": 0.042}], "energy_above_that_mixture_meV_per_atom": -52}, "notes_on_the_results": {"notes": ["Through its 7 S, Sr shares faces with 2 Sr, edges with 2 Sr, 4 Y and 3 Cu, and corners with 6 Y and 3 Cu. Through its 6 S, Y shares edges with 4 Sr, 2 Y and 4 Cu, and corners with 6 Sr and 2 Y (Y–S–Y 138°). Through its 4 S, Cu shares edges with 3 Sr and 4 Y, and corners with 3 Sr and 2 Cu (Cu–S–Cu 112°).", "The formation energy is relative to fcc Sr (ferromagnetic in r²SCAN, unlike the real metal; the moments lower that metal by about 8 meV per Sr atom), hcp Y (ferromagnetic in r²SCAN, unlike the real metal; the moments lower that metal by about 40 meV per Y atom), fcc Cu and orthorhombic S₈.", "Another structure of this formula, one built by analogy with a form of SrLuCuS₃, in space group Cmcm, lies 2 meV per atom above the crystal, which counts as a tie, and has nearly the same volume.", "The relaxed crystal is itself among the listed phases, one built by analogy with a form of SrGdCuS₃.", "No moments survive from a start with parallel spins.", "The band gap is direct, at Γ."]}, "run_times": {"relaxation_and_ground_state": ["The learned potential PET-MAD, first guess at the structure, which DFT may not use (24 atoms): 19 s on 4 vCPUs (AMD EPYC).", "r²SCAN single point (24 atoms, 20 k-points, spin-polarised): 29 s on 4 vCPUs (AMD EPYC).", "r²SCAN single point (24 atoms, 84 k-points): 14 s on 16 vCPUs (AMD EPYC).", "r²SCAN relaxation (24 atoms, 20 k-points, 5 steps): 12 s on 16 vCPUs (AMD EPYC).", "r²SCAN single point with band energies (24 atoms, 20 k-points, bands at 42 k-points): 13 s on 16 vCPUs (AMD EPYC).", "r²SCAN single point with band energies (24 atoms, 20 k-points, bands at 4 k-points): 16 s on 4 vCPUs (AMD EPYC).", "Together these used 15 vCPU-minutes."]}}